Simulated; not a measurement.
{"step": "NH3* + F* → NH2* + HF*", "face": "tetragonal MoSi₂(112)", "about": "Part of a network of reactions for the thermal atomic layer deposition of MoSi2 on itself. The slab was cut from the crystal at rev-vdW-DF2's lattice (a = 3.215, c = 7.867 Å), and is 8.3 Å thick, with its lowest 57% of atoms held and Si outermost. In rev-vdW-DF2 it had the lowest surface energy of 19 endings of 9 low-index faces that aren't polar, each in its smallest cell, at chemical potentials midway between those of the film's equilibria with its two neighbouring solids. In rev-vdW-DF2's tests of this slab with Cl, CO and an adatom, a finer k-mesh than the energies' moved an energy of adsorption by up to 0.02 eV (1.8%), a wider cell (where the site was the same) by 0.03 eV (2.3%), and more held layers by 0.09 eV (7.4%), where the percentages are of those energies' mean size. Its outer atoms shift off their symmetric places, in patterns that lie within 0.02 eV a cell of one another. The film is taken to be this form of the crystal, though it may grow in another, or be amorphous.", "method": "Plane-wave PAW DFT in our DFT code. rev-vdW-DF2 made the structures and vibrations, from starts that learned potentials proposed, and r²SCAN+rVV10, optB88-vdW and RPBE are single points on those structures. optB88-vdW is close kin to rev-vdW-DF2, so their agreement shows little, and RPBE has no dispersion, so it binds large fragments too weakly. A star marks what is adsorbed. Each fragment is alone in its cell on a clean face, where a film that grows is crowded and rough. Energies are electronic, with no zero-point energy unless they say so. The slab is Mo24Si60, with its lowest 48 atoms held, in a cell of 1.24 nm² by 25 Å, with a dipole correction. Its k-mesh is 2×2 shifted for structures and 3×3 for energies, which are extrapolated from a Gaussian smearing of 0.2 eV. Each energy had a search for lower electronic states. rev-vdW-DF2's also tested for a magnet, and the other methods have spin only where it found one. Wavenumbers are with the slab held still, so by the reduced mass the stretch of a bond to one of its atoms is too low, by up to about half where that atom is much the lighter. Reactants and products are each at their lowest found, and apart, from runs that aren't among those timed here. Atoms count as bonded within 1.22 times the sum of their covalent radii plus 0.1 Å, and hollows of different stacking aren't told apart.", "search": "The learned potential PET-MAD began 18 scans and 40 guesses with the bonds half made, and refined the lowest, which it also tried at 24 other places. Another learned potential climbed from 32 copies of the lowest tops. DFT tried 3 of the lowest paths, and a lower one may exist. Moves between sites and conformers are taken to be faster than the step. One calculator jumped between all these structures, which is the likely cause of any warning on its trajectory's energy.", "known_errors": ["Against 15 barriers of small molecules on Ru, Rh, Ir and NiAl, derived from measurements (three are those of functionals that match molecular beams, one of them RPBE), the mean absolute error was 0.41 eV (46% of the mean size) in rev-vdW-DF2, 0.50 (55%) in r²SCAN+rVV10, 0.35 (39%) in optB88-vdW and 0.16 (18%) in RPBE. On average rev-vdW-DF2 put the 7 from the gas 0.56 eV (77%) too low, the 5 splittings on the surface 0.29 eV (31%) too low and the 3 recombinations 0.28 eV (22%) too high. In rev-vdW-DF2, 29 differences between them of over 0.2 eV (0.87 on average) were 58% off, and 86% had the right sign. So rev-vdW-DF2 missed our pass mark (0.2 eV and 25%, with differences under 50% off and 85% right in sign). RPBE met it. Trends between faces are barely tested. No measured case had a halogen, a precursor or a large ligand, or was on Mo or a silicide.", "A random 162 steps were searched again on PET-MAD alone, about three times as hard and from another seed. In rev-vdW-DF2 its top was over 0.1 eV lower (about 14% of a typical barrier) in 24, and that much higher in 11. Only 10 of the lower ones were converged saddles that lead to the products, and those were at most 0.5 eV lower.", "As a test of the program alone, VASP made r²SCAN+rVV10 single points on the same structures for 1099 steps of smaller fragments without spin. Its barriers differed from our DFT code's by a mean 0.004 eV (0.6% of their mean size), and by at most 0.03."], "outcome": "The top is a saddle that was converged on DFT's forces, with a negative curvature along its mode. DFT relaxations from its two sides gave the structures before and after it. Those could stop at 0.05 eV/Å, so either may be a shelf and no true minimum.", "top_above_the_reactants_eV": {"rev-vdW-DF2": 1.11, "r²SCAN+rVV10": 1.28, "optB88-vdW": 1.11, "RPBE": 1.18, "range": "0.17 eV, 15% of their mean size (0.17 eV without RPBE)"}, "reaction_energy_eV": {"rev-vdW-DF2": 1.4, "r²SCAN+rVV10": 1.55, "optB88-vdW": 1.38, "RPBE": 1.33, "range": "0.22 eV, 16% of their mean size (0.17 eV without RPBE)", "signs": "agree"}, "rates": {"about": "By transition-state theory, at kT/h over the highest in free energy of the top and the two sides, with no tunnelling, diffusion or count of equivalent paths. Where two fragments meet, a constant is per site, and is to be multiplied by both coverages. The adsorbate's atoms vibrate harmonically on a rigid slab, with imaginary modes and those under 50 cm⁻¹ raised to that, which understates the entropy of what is loosely bound.", "°C": [200, 300, 400], "forward": {"rev-vdW-DF2_zero_point_change_to_the_top_eV": -0.1, "rev-vdW-DF2_prefactor_over_the_top_at_300_°C_per_s": "1.0e+12", "log10_rate_constant_per_s": {"rev-vdW-DF2": [0.7, 3.2, 4.5], "r²SCAN+rVV10": [-0.9, 1.7, 3.2], "optB88-vdW": [0.9, 3.1, 4.4], "RPBE": [0.5, 2.5, 3.9], "range": [1.8, 1.5, 1.3], "range_without_RPBE": [1.8, 1.5, 1.3]}}, "backward": {"rev-vdW-DF2_zero_point_change_to_the_top_eV": 0.03, "rev-vdW-DF2_prefactor_over_the_top_at_300_°C_per_s": "4.9e+10", "log10_rate_constant_per_s": {"rev-vdW-DF2": [13.0, 12.9, 12.5], "r²SCAN+rVV10": [13.0, 12.8, 12.4], "optB88-vdW": [13.0, 12.8, 12.4], "RPBE": [12.1, 11.7, 11.5], "range": [0.9, 1.2, 1.0], "range_without_RPBE": [0.0, 0.1, 0.1]}}}, "in_rev-vdW-DF2": {"apart": {"NH3*": "N to 1 Si", "F*": "F to 1 Si", "HF*": "no bond to the slab", "NH2*": "N to 1 Si"}, "along_the_path": {"before": {"eV_against_the_top_on_the_structures_mesh": -1.17, "parting_N1–H3_Å": 1.03, "forming_H3–F5_Å": 3.46, "bonded": "N to 1 Si; F to 1 Si"}, "top": {"eV_against_the_top_on_the_structures_mesh": 0.0, "parting_N1–H3_Å": 1.46, "forming_H3–F5_Å": 1.06, "bonded": "N to 1 Si"}, "after": {"eV_against_the_top_on_the_structures_mesh": -0.02, "parting_N1–H3_Å": 1.6, "forming_H3–F5_Å": 1.0, "bonded": "N to 1 Si"}}, "at_the_top": {"bonds_to_the_slab_Å": {"N1–Si(s)": [1.82]}, "own_bonds_Å": {"N1–H2": 1.03, "N1–H4": 1.03, "H3–F5": 1.06}, "bader_charge_e": -0.79, "bader_charges_e": {"N1": -1.41, "H2": 0.37, "H3": 0.64, "H4": 0.37, "F5": -0.76}, "work_function_eV": {"clean": 4.58, "with_it": 4.33}, "largest_move_of_a_slab_atom_Å": 0.26, "wavenumbers_cm-1": "88i 70 136 140 352 439 485 775 831 1230 1261 1511 1640 3343 3431", "structure_Å": "N1 0.00 0.00 1.87; H2 -0.45 -0.79 2.36; H3 -0.92 1.13 2.00; H4 0.85 0.26 2.39; F5 -1.61 1.93 2.09; Si(s) 0.32 -0.31 0.10"}}, "notes": ["In rev-vdW-DF2, r²SCAN+rVV10, optB88-vdW, RPBE the top lies below the reactants or the products, so the barrier is only the rise to the higher of those."], "notes_on_the_results": {"doubts": ["The minimum just after the top lies 0.30 eV below the products apart, so the way back from there is that much higher."]}, "run_times": ["a search for a fragment's poses with the learned potential PET-MAD (88 atoms): 139 s on 16 vCPUs (AMD EPYC).", "a search for a step's saddles with the learned potential PET-MAD (89 atoms): 1,467 s on 16 vCPUs (AMD EPYC).", "rev-vdW-DF2 search for a saddle and its ends in our DFT code, with the learned potential PET-MAD choosing the steps (89 atoms): 883 s on 16 vCPUs (AMD EPYC).", "rev-vdW-DF2 relaxation of a slab in our DFT code (84 atoms): 23 s on 16 vCPUs (AMD EPYC).", "rev-vdW-DF2 single point on a slab in our DFT code, with a search for lower electronic states, 3 runs (84 to 89 atoms): 16 to 291 s each on 16 vCPUs (AMD EPYC).", "r²SCAN+rVV10 single point on a slab in our DFT code, with a search for lower electronic states, 2 runs (84 to 89 atoms): 92 to 188 s each on 16 vCPUs (AMD EPYC).", "optB88-vdW single point on a slab in our DFT code, with a search for lower electronic states, 2 runs (84 to 89 atoms): 29 to 48 s each on 16 vCPUs (AMD EPYC).", "RPBE single point on a slab in our DFT code, with a search for lower electronic states, 2 runs (84 to 89 atoms): 41 to 43 s each on 16 vCPUs (AMD EPYC).", "searches for saddles and their ends with a learned potential, and not DFT (89 atoms): 38 s on one shared H100.", "rev-vdW-DF2 force constants of an adsorbate by finite differences in our DFT code (89 atoms): 322 s on 16 vCPUs (AMD EPYC)."]}